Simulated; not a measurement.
{"formula": "Sc12Ni5Sb", "space_group": "Immm", "property": "orbital make-up of the electronic states", "method": {"name": "r²SCAN, with Löwdin's projections of the states", "program": "our DFT code", "known_error": "In our tests on 61 crystals, our DFT code and VASP agreed within 0.05 eV on a centre and 1 point on a share nine times in ten, but another choice of orbitals often changes a share by 10 to 60% of itself, and typically moves a centre by 0.1 eV, or by 0.3 for an early metal's d and 0.7 for a metal's p."}, "notes": ["Our DFT code projects the states on free atoms' orbitals, made orthogonal by Löwdin's method, and our own script averages over energy, so counts and shares are approximate.", "A shell's centre is the mean energy of the middle 80% of its filled states, over all its element's atoms, and its marks are the means around their 10% and 90% points. Its count includes its share of the bonds, so a formally empty shell has one too.", "Energies are from the Fermi level, and states are counted down to −12 eV, or −17 for Sc 3d, Sb 5s and Sb 5p. A shell may have gaps between its marks, so its centre is a mean and needn't be a level. Weight in a distant band can pull a mark far out, and the centre too.", "Densities of states are of both spins, and are converged to about 5%, except beside narrow peaks and in dips. Those at the Fermi level are averaged over about 0.1 eV, so beside a steep edge they take in its tail.", "The rest of the states lies in shells that aren't named, such as most elements' outer s, or in no orbital, as between the atoms. Most metals' empty p shells aren't projected on, so their neighbours' counts and shares take in part of that weight.", "The d shell of Sc is wide enough to take in part of the neighbours' states, so its weight in the filled states and at the Fermi level can be too high.", "These states are calculated without spin–orbit coupling, which would split Sb 5p.", "The remaining notes are on the crystal's structure and ground state.", "r²SCAN can give a metal moments that are too large, or that the real one lacks, and can choose the wrong order."], "caution": "The crystal's structure or ground state is in some doubt; see the notes after the results.", "structure": {"cell": {"a": 8.71, "b": 8.829, "c": 9.23}, "sites": [["Sc", "8l", 0, 0.1985, 0.2144], ["Sc", "8m", 0.3011, 0, 0.321], ["Sc", "8n", 0.2887, 0.1799, 0], ["Ni", "2a", 0, 0, 0], ["Ni", "4g", 0, 0.3596, 0], ["Ni", "4j", 0.5, 0, 0.1303], ["Sb", "2c", 0.5, 0.5, 0]], "relaxed_in": "r²SCAN", "starting_structure": "a calculated one from the Alexandria database"}, "values": {"filled_shells": {"Sc 3d": {"electrons_per_atom": 1.9, "centre_eV": -1.52, "lower_mark_eV": -3.4, "upper_mark_eV": -0.2}, "Ni 3d": {"electrons_per_atom": 8.9, "centre_eV": -2.32, "lower_mark_eV": -3.0, "upper_mark_eV": -1.4}, "Sb 5s": {"electrons_per_atom": 1.6, "centre_eV": -10.29, "lower_mark_eV": -10.3, "upper_mark_eV": -8.1}, "Sb 5p": {"electrons_per_atom": 4.1, "centre_eV": -3.52, "lower_mark_eV": -4.6, "upper_mark_eV": -1.6}}, "states_at_the_fermi_level_per_eV_per_atom": 0.78, "mean_states_per_eV_per_atom_in_ranges_from_the_fermi_level": {"−1.5 to 0 eV": 0.77, "−0.3 to 0 eV": 0.97, "0 to 0.3 eV": 0.65, "0 to 1.5 eV": 1.19}, "shares_at_the_fermi_level_percent": {"Sc 3d": 68, "Ni 3d": 12, "Sb 5p": 1, "the rest": 18}, "states_at_the_fermi_level_per_eV_per_atom_of_its_element": {"Sc 3d": 0.8, "Ni 3d": 0.35, "Sb 5s": 0.009, "Sb 5p": 0.12}}, "ground_state": {"method": "r²SCAN", "program": "our DFT code", "energy_above_hull_meV_per_atom": 0, "magnetic_order": "ferromagnetic", "kind_of_order_is_decided_in_this_method": false}, "notes_on_the_results": {"notes": ["Within 1.5 eV of the Fermi level the density of states, per eV and atom and averaged over about 0.1 eV, is highest (1.74) at +1.05 eV. Within 1.5 eV of the Fermi level it is lowest (0.47) at −1.45 eV.", "The remaining notes are on the crystal's structure and ground state.", "The magnetic order is undecided, since the lowest states are too close to rank with confidence."]}, "run_times": {"this_property": ["Our DFT code, r²SCAN single point with density of states (18 atoms, 6×6×6 k-mesh, 11×11×11 k-mesh for the density of states, spin-polarised): 3.1 min on 16 vCPUs (AMD EPYC)."]}}